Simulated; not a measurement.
{"formula": "Ba2ThUS6", "space_group": "P2_1/c", "property": "effective masses", "method": {"name": "r²SCAN+rVV10 without spin–orbit coupling or phonons, as the bare bands' conductivity masses, averaged over each edge's carriers at 300 K", "program": "The DFT code and BoltzTraP2 26.3.1"}, "notes": ["A carrier's mass is the harmonic mean over directions.", "The distance to the next band is the least at one k-point, among the states within 0.1 eV of the edge.", "A density-of-states mass is that of one band with both spins which would hold as many carriers.", "The moments are held in their order, which a real crystal may have lost at 300 K. Another order, even of nearly the same energy, can halve or double a heavy mass.", "In reality an actinide's 5f bands are much changed by spin–orbit coupling and by correlation, which are left out, so the figures for any edge that is made of them are only a rough guide.", "Coordinates of k are in the reciprocal axes of the conventional cell.", "The remaining notes are on the crystal's structure and ground state.", "A partly filled 5f shell has several states in r²SCAN, and a calculation can end in one that is up to 0.1 eV per atom above the lowest, with another gap and another ranking of the magnetic orders.", "The ground state's moments on uranium are the spins alone, without the orbital moments that spin–orbit coupling brings. The real moments on uranium, and their order, may be quite different, or they may vanish.", "r²SCAN puts the filled 5f levels of uranium too high and the empty ones too low, so the real gap may be much wider than r²SCAN's.", "With spin–orbit coupling a gap in r²SCAN+rVV10 is usually too narrow, so it needn't be nearer the real one than the gap without.", "r²SCAN+rVV10 can choose the wrong magnetic order, or give one to a crystal that really has none."], "caution": "Some of these results are doubtful; see the notes after them.", "values": {"electron_mass_mₑ": 3.4, "electron_masses_by_direction_mₑ": {"at 4° from the normal to the ab plane": 1.9, "at 4° from a": 5.6, "along b": 5.6}, "electron_density_of_states_mass_mₑ": 3.2, "effective_density_of_conduction_states_at_300_K_per_cm3": 1.4e+20, "conduction_bottom_at": "zone-boundary point k = (0.5, 0, 0)", "distance_to_the_next_conduction_band_of_its_spin_eV": 0.0, "distance_to_the_conduction_bottom_of_the_other_spin_eV": 0.75, "hole_mass_mₑ": 21, "hole_masses_by_direction_mₑ": {"along c": 14, "along b": 23, "normal to the bc plane": 33}, "hole_density_of_states_mass_mₑ": 8.4, "effective_density_of_valence_states_at_300_K_per_cm3": 6.1e+20, "valence_top_at": "zone-boundary point k = (0.5, 0, 0)", "distance_to_the_next_valence_band_of_its_spin_eV": 0.0, "distance_to_the_valence_top_of_the_other_spin_eV": 1.4}, "structure": {"cell": {"a": 7.252, "b": 7.61, "c": 12.705, "beta": 124.62}, "sites": [["Ba", "4e", 0.2706, 0.067, 0.7505], ["Th", "2a", 0, 0, 0], ["U", "2d", 0.5, 0, 0.5], ["S", "4e", 0.155, 0.0289, 0.2534], ["S", "4e", 0.2526, 0.698, 0.0517], ["S", "4e", 0.3576, 0.2023, 0.0509]], "relaxed_in": "r²SCAN+rVV10", "starting_structure": "a calculated one from the Alexandria database"}, "ground_state": {"method": "r²SCAN+rVV10", "program": "dft", "energy_above_hull_meV_per_atom": 37, "magnetic_order": "ferromagnetic", "kind_of_order_is_decided_in_this_method": false}, "notes_on_the_results": {"notes": ["The gap of these bands, 0.79 eV, is well under HSE06's, 2.61, so their edges may be other states than the real ones, or have other shapes.", "The remaining notes are on the crystal's structure and ground state.", "The magnetic order is undecided, since the lowest states are too close to rank with confidence. The spins lie 7.3 Å or more apart and hardly couple, so they would be paramagnetic at all but the lowest temperatures.", "The gap depends on the order: in r²SCAN+rVV10 and on the same k-points, another state, with opposed spins and no net moment, has a gap that is 0.09 eV wider."], "on_the_method": {"known_error": "We have no test on magnets or on bands as narrow as its electrons' and holes', whose masses depend strongly on the functional, and whose real carriers often hop as small polarons."}}, "run_times": {"this_property": ["r²SCAN+rVV10 single point with band energies, 5 runs (20 atoms, 80 k-points, spin-polarised): from 24 s (bands at 33 k-points) to 96 s (bands at 221 k-points) on 16 vCPUs, summing to 5.9 min.", "BoltzTraP2, band interpolation and Boltzmann transport (20 atoms, 9 bands, 485 irreducible k-points): 4 s on 4 vCPUs (AMD EPYC).", "Together these used 94 vCPU-minutes."]}}